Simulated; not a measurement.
{"formula": "LiCu6Al", "space_group": "P-6m2", "property": "relaxed structure and formation energy", "method": {"name": "r²SCAN", "program": "dft", "known_error": "On alloys and other crystals with few anions or none in our tests, it missed measured formation enthalpies by 0.05 eV per atom and volumes by 1.5% on average. Its competing phases and elements may have used any of our builds. Put on one zero, their energies agreed within 0.13 meV per atom in nine of ten, but about one magnetic run in fifty ended in another state."}, "notes": ["A learned potential took the relaxation's first steps, and DFT finished it. No distortion of lower symmetry was looked for, except any that an order of spins or orbitals brings, so the crystal may be unstable against one.", "The hull is built from a list of measured and predicted phases of these elements, in the same method. Most of those were relaxed by a learned potential and then loosely by DFT, which in a few left the potential's cell as it was.", "In our tests the cohesive energies of 22 transition metals missed by 0.4 eV per atom on average, and a compound carries its elements' errors in proportion.", "The states at the Fermi level are averaged over about 0.1 eV.", "A label such as Cu1 counts that element's sites, in the structure's order.", "The formation energy is relative to bcc Li, fcc Cu and fcc Al.", "Our list of phases has no other structure of this formula, so none was compared."], "structure": {"cell": {"a": 5.108, "c": 4.19}, "sites": [["Li", "1a", 0, 0, 0], ["Cu", "3j", 0.5015, 0.4985, 0], ["Cu", "3k", 0.8319, 0.1681, 0.5], ["Al", "1d", "1/3", "2/3", 0.5]], "relaxed_in": "r²SCAN", "before_relaxation": {"source": "a calculated one from the Alexandria database", "space_group": "P-6m2", "cell": {"a": 5.162, "c": 4.252}, "sites": [["Li", "1a", 0, 0, 0], ["Cu", "3j", 0.5009, 0.4991, 0], ["Cu", "3k", 0.832, 0.168, 0.5], ["Al", "1d", "1/3", "2/3", 0.5]]}}, "values": {"formation_energy_eV_per_atom": -0.125, "energy_above_hull_meV_per_atom": 0, "cohesive_energy_eV_per_atom": 3.69, "band_gap_eV": 0.0, "states_at_fermi_level_per_eV_per_atom": 0.25, "unenhanced_sommerfeld_coefficient_mJ_per_K2_per_mol_of_atoms": 0.59, "density_g_per_cm3": 7.28, "volume_Å3_per_atom": 11.83, "magnetic_order": "none", "dimensions_of_bonding": 3, "is_polar": false, "nearest_neighbours_Å": {"Cu–Cu": 2.53, "Cu–Al": 2.55, "Li–Cu": 2.55}, "neighbours": {"Li": "12 Cu (6 at 2.55 and 6 at 2.57 Å) [anticuboctahedron]", "Cu1": "8 Cu (2 at 2.53, 4 at 2.55 and 2 at 2.58 Å), 2 Li at 2.55 Å and 2 Al at 2.57 Å [anticuboctahedron]", "Cu2": "8 Cu (2 at 2.53, 4 at 2.55 and 2 at 2.58 Å), 2 Al at 2.55 Å and 2 Li at 2.57 Å [anticuboctahedron]", "Al": "12 Cu (6 at 2.55 and 6 at 2.57 Å) [anticuboctahedron]"}, "shortest_distances_of_other_pairs_Å": {"Li–Al": 3.62}, "lowest_mixture_of_other_formulas": [{"formula": "Cu10Al3", "space_group": "P6_3/m", "share_of_atoms": 0.5, "formation_energy_eV_per_atom": -0.188, "structure_is_by_analogy": true}, {"formula": "LiCu2", "space_group": "Fd-3m", "share_of_atoms": 0.346, "formation_energy_eV_per_atom": -0.039, "structure_is_from": "Alexandria"}, {"formula": "LiCu14Al", "space_group": "P4/mmm", "share_of_atoms": 0.154, "formation_energy_eV_per_atom": -0.059, "structure_is_by_analogy": true}], "energy_above_that_mixture_meV_per_atom": -9}, "notes_on_the_results": {"notes": ["The relaxed crystal is itself among the listed phases, one from Alexandria.", "No lower state came from starting with parallel spins."]}, "run_times": {"relaxation_and_ground_state": ["The learned potential PET-MAD, first guess at the structure, which DFT may not use (8 atoms): 22 s on 4 vCPUs (AMD EPYC).", "r²SCAN single point, 5 runs (8 atoms): from 5 s (441 k-points, light settings) to 11 s (1,200 k-points) on 4 vCPUs (AMD EPYC), summing to 36 s.", "r²SCAN relaxation (8 atoms, 576 k-points, 7 steps): 13 s on 4 vCPUs (AMD EPYC).", "r²SCAN relaxation (8 atoms, 1,200 k-points, 4 steps): 6 s on 16 vCPUs (AMD EPYC).", "r²SCAN single point with band energies (8 atoms, 640 k-points, bands at 209 k-points): 15 s on 4 vCPUs (AMD EPYC).", "Together these used 7.3 vCPU-minutes."]}}